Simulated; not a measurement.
{"formula": "Sc6CuC4", "space_group": "Cmcm", "property": "Bader charges", "method": {"name": "r²SCAN, with Bader's analysis of the density", "program": "our DFT code", "known_error": "In our tests on over 100 crystals, our DFT code's and VASP's mean charges of an element differed by 0.01 e in the median, and by about 0.3 e at most, in perchlorates, where our DFT code's match a calculation with all the electrons."}, "notes": ["Sites are numbered by element in the order of the structure's list, and are given only where an element's atoms differ by 0.05 e or more.", "A Bader charge is not an oxidation state: in a salt it's usually smaller, and in an alloy it also counts how the atoms share the space.", "Our own script averages the atoms' charges, and gives any maximum of the density on a bond between two like atoms of a non-metal or metalloid to those atoms.", "Electrons between the atoms, as in an electride, count as an atom's unless the density has a maximum there."], "structure": {"cell": {"a": 3.428, "b": 11.058, "c": 17.417}, "sites": [["Sc", "4a", 0, 0, 0], ["Sc", "4c", 0, 0.1755, 0.25], ["Sc", "8f", 0, 0.2697, 0.5754], ["Sc", "8f", 0, 0.47, 0.1464], ["Cu", "4c", 0, 0.8688, 0.25], ["C", "8f", 0, 0.0946, 0.1342], ["C", "8f", 0, 0.363, 0.0413]], "relaxed_in": "r²SCAN", "starting_structure": "a calculated one from the Alexandria database"}, "values": {"mean_charges_e": {"Sc": 1.67, "Cu": -1.39, "C": -2.16}, "charges_of_unlike_sites_e": {"Sc1": 1.76, "Sc2": 1.58, "Sc3": 1.74, "Sc4": 1.6}, "mean_basin_volumes_Å3": {"Sc": 10.7, "Cu": 26.3, "C": 18.7}}, "ground_state": {"method": "r²SCAN", "program": "our DFT code", "energy_above_hull_meV_per_atom": 109, "magnetic_order": "none"}, "run_times": {"this_property": ["Our DFT code, r²SCAN single point with Bader charges (22 atoms, 300 k-points): 44 s on 16 vCPUs (Intel Xeon)."]}}